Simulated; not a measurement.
{"formula": "MgCd3O4", "space_group": "Pmmm", "property": "point defect", "of": {"defect": "Li on Mg's site"}, "method": {"name": "DD-RSH-CAM supercell at one k-point, with the atoms held where r²SCAN left them after a search in PBEsol, and corrected for its size", "program": "VASP 6.6.1, with our DFT code for the band gap and the permittivities, and pydefect 0.10.1 for the correction", "known_error": "Four deep acceptors' levels were 0.4 to 1.2 eV deeper than measured."}, "notes": ["Charges from +1 to −1 were calculated, in a supercell of 80 atoms whose images lie 10.3 Å apart. There, at one mean-value k-point, away from Γ, VASP relaxed nine defect structures with PBEsol, and then, with r²SCAN, the best at each charge that the defect held. A relaxation stops, often at its first step in the second functional, once it is predicted to gain under 4 meV more in the first or 8 meV in the second, and that gain is counted. One that runs out of steps may have up to 50 meV left. The size correction (after Kumagai and Oba) uses a static permittivity of 17 to 71 by axis.", "This Li has no valence electron left to give once the defect's charge is −1, so at +1 the further holes are on the host's atoms. Only the nearest neighbours are listed, so longer bonds may be left out.", "In our tests on nine oxides of Zn, Cd or main-group metals, DD-RSH-CAM's gap was always wider than the measured one, by 0.7 eV on average. So this gap may be too wide, and levels may lie nearer one edge or both than is given.", "The remaining notes are on the crystal's structure and ground state.", "The gap of an oxide of Zn, Cd, In or tetravalent Sn in r²SCAN is often half the real one."], "caution": "Some of these results are doubtful; see the notes after them.", "structure": {"cell": {"a": 3.233, "b": 4.614, "c": 6.56}, "sites": [["Mg", "1a", 0, 0, 0], ["Cd", "1c", 0, 0, 0.5], ["Cd", "2t", 0.5, 0.5, 0.2448], ["O", "1e", 0, 0.5, 0], ["O", "1g", 0, 0.5, 0.5], ["O", "2s", 0.5, 0, 0.2247]], "relaxed_in": "r²SCAN", "starting_structure": "a calculated one from the Open Quantum Materials Database"}, "values": {"host_band_gap_eV": 2.08, "stable_charges": [1, -1], "further_charges_may_be_stable": true, "transition_levels": [{"charges": "+1/-1", "above_valence_band_eV": 0.72, "below_conduction_band_eV": 1.36}]}, "ground_state": {"method": "r²SCAN", "program": "our DFT code", "energy_above_hull_meV_per_atom": 66, "magnetic_order": "none"}, "notes_on_the_results": {"notes": ["VASP then ran DD-RSH-CAM on three of the defect's structures and on the perfect cell, with the atoms held. Those are the states that were stable in r²SCAN or might become so, and the hybrid hasn't tested any other charge. The valence-band top is the perfect cell's highest level, moved by r²SCAN's step from its k-point to the true top, and the gap of 2.1 eV is DD-RSH-CAM's by our DFT code. DD-RSH-CAM's share of exact exchange falls from 100% at short range to 20% at long range, which is the inverse of the crystal's electronic permittivity, and is half way between at 0.3 Å.", "As the Fermi level rises through the gap, the defect's charge goes from +1 to −1. (+1/−1) lies 0.72 eV above the valence-band top and 1.36 eV below the conduction-band bottom. It takes more than one electron at once (negative U), and there the charge 0 lies 0.71 eV higher by a hydrogen-like estimate.", "Counting from the valence-band top, the study from r²SCAN's energies, in HSE06's gap of 1.3 eV, has (0/−1) shallow, about 0.012 eV from the valence-band top by a hydrogen-like model.", "At a charge of −1, it has 6 O at 2.25 to 2.60 Å, where Mg had 6 O at 2.19 to 2.31 Å. At a charge of +1, it has 4 O at 2.03 to 2.09 Å, where Mg had 6 O at 2.19 to 2.31 Å (of which 2 O are now 2.54 to 2.68 Å away), and lies 0.3 Å off the site, and two O have formed a bond of 1.54 Å.", "In DD-RSH-CAM some of the charge is in a band at a charge of 0, so that state is left out.", "At a charge of +1, DD-RSH-CAM leaves a force of 1.1 eV/Å, net of any in the perfect cell, on an atom, so that state might gain up to some tenths of an eV by relaxing.", "A charge of 0 came out stable in r²SCAN, and here its energy is only an estimate, so the level that skips it may be false.", "Another form of this crystal is 5 meV per atom lower, so this one may be unstable to a distortion that this supercell can't hold."]}, "run_times": {"this_property": ["Our DFT code, r²SCAN DFPT permittivity and Born charges with their ground state (8 atoms, 360 k-points, further k-points of its own for the field's response): 49 s on 16 vCPUs (AMD EPYC).", "Our DFT code, RPA@r²SCAN dielectric matrix at one q-point with its ground state (8 atoms, 4 k-points, 879 empty bands, 150 eV screening cutoff): 6 s on 4 vCPUs (AMD EPYC).", "Our DFT code, DD-RSH-CAM single point (8 atoms, 144 k-points): 59 s on 16 vCPUs (Intel Xeon).", "Our DFT code, DD-RSH-CAM's screened stand-in single point with band energies (8 atoms, 144 k-points, bands at 3 k-points): 2.4 min on 16 vCPUs (Intel Xeon).", "Our DFT code, r²SCAN single point (8 atoms, 96 k-points): 7 s on 4 vCPUs (Intel Xeon).", "Our DFT code, HSE06 single point with band energies (8 atoms, 144 k-points, bands at 3 k-points): 56 s on 16 vCPUs (Intel Xeon).", "Our DFT code, r²SCAN single point with band energies (8 atoms, 250 k-points, bands at 4 k-points): 12 s on 4 vCPUs (Intel Xeon).", "Our DFT code, r²SCAN DFPT Γ-point phonons, permittivity and Born charges with their ground state (8 atoms, 360 k-points, further k-points of its own for the field's response): 77 s on 16 vCPUs (Intel Xeon).", "Our DFT code, r²SCAN DFPT Γ-point phonons with their ground state (8 atoms, 1,540 k-points): 74 s on 16 vCPUs (Intel Xeon).", "pydefect, finite-size charge corrections, 15 runs: 2 to 3 s each on 4 vCPUs (AMD EPYC), summing to 36 s.", "Its runs, timed or not, include those on the perfect crystal, and the semilocal search for the defect's structures."]}}